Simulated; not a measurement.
{"formula": "C12H10Ho2O16", "space_group": "P-1", "property": "refractive index and optical absorption", "method": {"name": "r²SCAN+rVV10 by independent particles, moved to HSE06's gap, without excitons, local fields, phonons or spin–orbit coupling", "program": "our DFT code"}, "notes": ["Local fields, which are strong in a molecule or a molecular ion, would lower the index most along its bonds, and can halve the birefringence, though they hardly changed a carbonate's. The 4f electrons of Ho are held in the core, so every transition from or to them is missing, and the real crystal can absorb light below these onsets.", "Coordinates of k are in the reciprocal axes of the conventional cell.", "The remaining notes are on the crystal's structure and ground state.", "Ho is calculated as trivalent, with its 4f electrons held in the core, so their moment and levels are left out. Its PAW file is pslibrary's, regenerated with an added f projector that was set by agreement with VASP.", "The gap in r²SCAN+rVV10 is usually too narrow, but the 4f levels that are left out, above all Pr's and Tb's, can really lie inside a wide gap, and make the real one narrower still."], "structure": {"cell": {"a": 6.009, "b": 8.525, "c": 8.834, "alpha": 110.58, "beta": 111.28, "gamma": 90.95}, "sites": [["Ho", "2i", 0.193, 0.148, 0.3145], ["H", "2i", -0.0153, 0.8385, 0.3999], ["H", "2i", 0.173, 0.7753, 0.5362], ["H", "2i", 0.2834, 0.8647, 0.9704], ["H", "2i", 0.2483, 0.5192, 0.1713], ["H", "2i", 0.3116, 0.7771, 0.7879], ["C", "2i", 0.1805, 0.2054, 0.9366], ["C", "2i", 0.3516, 0.3553, 0.9701], ["C", "2i", 0.3619, 0.5112, 0.0981], ["C", "2i", 0.3876, 0.5358, 0.5102], ["C", "2i", 0.4921, 0.3432, 0.8712], ["C", "2i", 0.4935, 0.8225, 0.2604], ["O", "2i", 0.0225, 0.8223, 0.5105], ["O", "2i", 0.0407, 0.1197, 0.7788], ["O", "2i", 0.1803, 0.1727, 0.0638], ["O", "2i", 0.1981, 0.818, 0.8421], ["O", "2i", 0.191, 0.4382, 0.4283], ["O", "2i", 0.4144, 0.9367, 0.204], ["O", "2i", 0.4532, 0.1667, 0.5855], ["O", "2i", 0.4253, 0.6913, 0.6089]], "relaxed_in": "r²SCAN+rVV10", "starting_structure": "a measured one from the Crystallography Open Database"}, "values": {"refractive_index_at_long_wavelengths": 1.73, "electronic_permittivity": 2.99, "refractive_index_at_589_nm": 1.76, "refractive_index_at_589_nm_by_polarisation": {"at 37° from a": 1.64, "at 20° from c": 1.79, "at 43° from b": 1.85}, "birefringence_at_long_wavelengths": 0.192, "birefringence_at_589_nm": 0.217, "abbe_number": 31, "onset_of_direct_absorption_at_1_per_μm_eV": 4.72, "onset_above_band_gap_eV": 0.02, "onset_of_direct_absorption_at_10_per_μm_eV": 4.81, "direct_absorption_at_589_nm_per_μm": 0, "efficiency_of_an_ideal_solar_cell_0.5_μm_thick_by_direct_absorption_percent": 0.0}, "ground_state": {"method": "r²SCAN+rVV10", "program": "our DFT code", "energy_above_hull_meV_per_atom": 83, "magnetic_order_without_4f_moments": "none"}, "notes_on_the_results": {"notes": ["Every transition is moved up by 1.04 eV, which makes the least direct gap 4.72 eV, as in HSE06. The band gap in HSE06 is 4.70 eV, and without phonons nothing is absorbed between the two.", "The transition across r²SCAN+rVV10's least direct gap, at the zone-boundary point k = (0, 0.5, 0), is weak: its Kane energy 2|p|²/m is 0.38 eV, as a mean over polarisations. The first transition at that point whose mean Kane energy is 1 eV or more lies 0.30 eV higher. But absorption is strong just above that gap, so the transition across the least direct gap doesn't describe the edge.", "Some polarisation reaches 1 per μm at 4.72 eV, and at 5.24 eV all of them do, a spread of 0.51 eV. The first polarisation lies at 32° from c and the last at 56° from a, 88° apart.", "Up to 12 eV, the mean ε₂, smoothed, has 6 peaks, of which the lowest in energy and the most prominent are 2.4 at 5.1 eV, 2.3 at 5.7 eV, 1.7 at 7.1 eV and 2.1 at 10.8 eV.", "The onsets share the error of HSE06's gap. In our tests on crystals other than halides to which it gave 4 to 6 eV, HSE06 missed 14 measured band gaps by 0.4 eV on average, nearly always too narrow, and 28 edges of absorption by as much, either way."], "on_the_method": {"known_error": "We have no test with 4f electrons held in the core, and in our tests on 54 other crystals with direct gaps over 1.2 eV, it missed the refractive index measured below the gap by 3% on average."}}, "run_times": {"this_property": ["Our DFT code, HSE06 single point with band energies (40 atoms, 18 k-points, bands at 6 k-points): 3.4 min on 16 vCPUs (AMD EPYC).", "Our DFT code, r²SCAN+rVV10 single point with independent-particle optics, 2 runs (40 atoms, 48 k-points): 24 s (1 k-point for the optics, 71 empty bands) and 4.1 min (106 empty bands) on 16 vCPUs (AMD EPYC).", "Together these used 2.1 vCPU-hours."]}}